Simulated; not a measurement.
{"title": "The resistivity that dilute W adds to NiSi2", "method": "Plane-wave PAW DFT in our DFT code, at 570 eV with a Fermi–Dirac smearing of 0.1 eV. In a small cell of 81 sites, r²SCAN relaxed each defect from one or more shaken starts with no symmetry, and the lowest end was searched for lower electronic and magnetic states in each functional but LAK, which is run without spin, and only where r²SCAN finds no moment. A moment that gains under 0.01 eV is dropped. That form, and up to two within 0.2 eV of it, were then relaxed with their symmetry held in a large cell of 192 sites at the crystal's own lattice, which chose between them. The resistivity is that of a lone defect in the infinite metal, to all orders in the large cell's self-consistent potential (on 4×4×4 k-points), and is averaged over its equivalent sites and orientations. One at.% is one defect for each 100 of the crystal's atoms. At the Si site, a separate search in that small cell began with the guest in holes beside the empty site, or in the place of an unlike neighbour that had moved onto it. A few of its lowest new ends were further starts, and were ranked in the large cell too. One is taken if it's lower by about 0.02 eV or more. At the Si site, a lower form of another sort, with the guest well off that site or a host atom off its own, is given separately, as a pair. Its gain is from the final runs, while the energies of the next lowest ends are the relaxations', so the two can differ. PBEsol, RPBE and LAK take the same structure, scaled to their own volume of the crystal. It's the cold, dilute limit, with no phonons, clusters or Kondo effect, and with no spin–orbit coupling unless that is named.", "our tests": "In our r²SCAN tests on about ten symmetric defects in six good metals, a denser mesh or a smearing of 0.04 eV changed the resistivity by at most 2%, and a cell of half the size by at most 4% (or 5% for one very weak scatterer). On 28 impurities' places, about twice as many fresh starts of the same kinds found nothing lower by more than about 0.01 eV, but other kinds of start often did. The functionals' spread is no bound on the error. Every guest between the sites also had a separate search, which began with it in a host atom's place. That found a lower form for about one in twelve, all in compounds, and their records give that form or tell of it. About half of all the guests between the sites also had a wider search in VASP, which led to a form lower than ours for about 4% of them, so some of the rest probably have one too. Where H, B, C, N, O, F, P, S, Cl or Ar stands for a host atom, it was also searched from farther off that site. That found a lower form or pair at about one site in five, as their records say. Other guests had that search only in a few roomy hosts. About 600 of the searched sites also had a wider search in VASP, which led to a still lower form or pair at about 4% of them, so some of the rest probably have one too.", "lab check": "This method passed its lab check on elemental metals. The main method differed from the measured residual resistivities of 67 solutes and vacancies, in 12 elemental metals, by 30% on average, where our limit for passing is 35%. The 6 vacancies were off by a factor of 1.6 on average (5 too high), and the 12 solutes in cobalt by a factor of 1.6 on average (11 too low). The worst was a magnetic solute, too low by a factor of 4.9 in r²SCAN, but within a quarter in three other functionals. The main method differed from 6 less certain values, among them Ru's only two, by a factor of 2.3 on average. We found no measurement for Rh, Ir or a compound.", "host": {"formula": "NiSi2", "structure": "fluorite", "space group": "Fm-3m (225)", "a, b and c in r²SCAN, Å": [5.386, 5.386, 5.386], "note": "By our own energies silicon separates from this compound before it reaches its exact composition. Even beside silicon, Ni would occupy more than 2% of the Si sites at 400 °C in r²SCAN and RPBE, though not in PBEsol, so the real crystal may never be dilute in its defects."}, "defects": [{"defect": "W between the sites", "the added resistivity in the dilute limit, in µΩ·cm per at.%, as a mean over directions": {"r²SCAN": 22.7, "PBEsol": 21.1, "RPBE": 20.0, "LAK": 22.1}, "the methods' range, as % of their mean": 13, "that resistivity from the small cell, in r²SCAN": {"relaxed": 23.4, "relaxed, with spin–orbit coupling": 23.5}, "the relaxed defect, in r²SCAN": {"nearest atoms' distances from it, Å (and those of their sites in the perfect crystal)": ["8 Si at 2.49 (2.33)", "6 Ni at 2.77 (2.69)"], "largest move of a host atom, Å": 0.16, "swelling of the crystal at a fixed number of sites, Å³, from the stress": 15.1, "Bader charge, e": 0.13, "host atoms' median Bader charges, e": {"Ni": -0.98, "Si": 0.49}}, "search": {"starts": 1}}, {"defect": "W on the Ni site", "the added resistivity in the dilute limit, in µΩ·cm per at.%, as a mean over directions": {"r²SCAN": 25.0, "PBEsol": 22.4, "RPBE": 22.3, "LAK": 26.7}, "the methods' range, as % of their mean": 18, "that resistivity from the small cell, in r²SCAN": {"relaxed": 24.4, "with the host's atoms left on their sites": 21.7, "relaxed, with spin–orbit coupling": 25.0}, "the relaxed defect, in r²SCAN": {"nearest atoms' distances from it, Å (and those of their sites in the perfect crystal)": ["8 Si at 2.43 (2.33)"], "largest move of a host atom, Å": 0.1, "swelling of the crystal at a fixed number of sites, Å³, from the stress": 9.1, "Bader charge, e": -0.31, "host atoms' median Bader charges, e": {"Ni": -0.99, "Si": 0.49}}, "search": {"starts": 1}, "doubts": ["Some of these results are doubtful; see the notes after them."], "notes_on_the_results": {"doubts": ["Its r²SCAN energy of formation is about 0.3 eV lower than in the small cell, and so may not have converged."]}}, {"defect": "W on the Si site", "the added resistivity in the dilute limit, in µΩ·cm per at.%, as a mean over directions": {"r²SCAN": 55.1, "PBEsol": 51.0, "RPBE": 45.4, "LAK": 55.5}, "the methods' range, as % of their mean": 20, "that resistivity from the small cell, in r²SCAN": {"relaxed": 52.5, "with the host's atoms left on their sites": 38.9, "relaxed, with spin–orbit coupling": 51.6}, "the relaxed defect, in r²SCAN": {"nearest atoms' distances from it, Å (and those of their sites in the perfect crystal)": ["4 Ni at 2.47 (2.33)", "6 Si at 2.65 (2.69)"], "largest move of a host atom, Å": 0.13, "swelling of the crystal at a fixed number of sites, Å³, from the stress": 4.3, "Bader charge, e": 0.62, "host atoms' median Bader charges, e": {"Ni": -0.98, "Si": 0.49}}, "search": {"starts": 1}, "doubts": ["Some of these results are doubtful; see the notes after them."], "notes_on_the_results": {"doubts": ["In r²SCAN it's only metastable, since the same atoms are 0.95 eV lower as a pair: W in a hole 2.4 Å from a vacancy on the Si site."]}}], "lower pairs": [{"defect": "W in a hole 2.4 Å from a vacancy on the Si site", "the added resistivity in the dilute limit, in µΩ·cm per at.%, as a mean over directions": {"r²SCAN": 31.2, "PBEsol": 28.2, "RPBE": 27.5, "LAK": 32.9}, "the methods' range, as % of their mean": 18, "its energy less that of W on the Si site, which has the same atoms, eV": {"r²SCAN": -0.95, "PBEsol": -0.76, "RPBE": -0.74}, "that resistivity from the small cell, in r²SCAN": {"relaxed": 32.1, "with the host's atoms left on their sites": 42.0, "relaxed, with spin–orbit coupling": 32.4}, "the relaxed defect, in r²SCAN": {"nearest atoms' distances from it, Å (and those of their sites in the perfect crystal)": ["1 Si at 2.40 (2.25)", "3 Si at 2.46 (2.31)", "3 Si at 2.47 (2.36)", "3 Ni at 2.73 (2.65)", "3 Ni at 2.83 (2.74)"], "largest move of a host atom, Å": 0.16, "distance from the site's middle, Å": 2.41, "swelling of the crystal at a fixed number of sites, Å³, from the stress": 5.0, "Bader charge, e": 0.17, "host atoms' median Bader charges, e": {"Ni": -0.99, "Si": 0.49}}, "search": {"starts": 2, "of which ended in this form": 1, "next lowest ends, in r²SCAN": [{"eV higher, in the large cell": 0.85, "nearest atoms": {"Ni": 4, "Si": 6}, "shortest distance, Å": 2.47}]}}], "where it sits": {"about": "Each place's energy over the lowest one's, in eV, with any host atom that it replaces returned to the crystal. Vibrations are left out, and this doesn't say how much dissolves. The energies depend on the host's chemical potentials, and are given at the two outer bounds, where one of its own point defects costs nothing. A compound that forms a second phase first can stop an eV or more short of either. A functional is left out if those defects lack it, or if in it they would form by themselves. A place that is lowest at both bounds is lowest at any composition, and otherwise these don't settle it.", "at the bound that is rich in Ni": {"between the sites": {"r²SCAN": 0.41, "PBEsol": 0.0, "RPBE": 0.12}, "on the Ni site": {"r²SCAN": 0.39, "PBEsol": 0.41, "RPBE": 0.44}, "on the Si site": {"r²SCAN": 0.95, "PBEsol": 0.78, "RPBE": 0.74}, "in a hole 2.4 Å from a vacancy on the Si site": {"r²SCAN": 0.0, "PBEsol": 0.02, "RPBE": 0.0}}, "at the bound that is rich in Si": {"between the sites": {"r²SCAN": 1.52, "PBEsol": 1.01, "RPBE": 1.0}, "on the Ni site": {"r²SCAN": 0.0, "PBEsol": 0.0, "RPBE": 0.0}, "on the Si site": {"r²SCAN": 2.81, "PBEsol": 2.5, "RPBE": 2.27}, "in a hole 2.4 Å from a vacancy on the Si site": {"r²SCAN": 1.86, "PBEsol": 1.74, "RPBE": 1.53}}, "halfway between those": {"between the sites": {"r²SCAN": 0.77, "PBEsol": 0.3, "RPBE": 0.34}, "on the Ni site": {"r²SCAN": 0.0, "PBEsol": 0.0, "RPBE": 0.0}, "on the Si site": {"r²SCAN": 1.69, "PBEsol": 1.43, "RPBE": 1.29}, "in a hole 2.4 Å from a vacancy on the Si site": {"r²SCAN": 0.74, "PBEsol": 0.67, "RPBE": 0.55}}}, "series": ["The resistivity of W between the sites in conductors for wiring", "The resistivity of foreign atoms between the sites of NiSi2", "The resistivity of W in place of an atom in conductors for wiring", "The resistivity of foreign atoms on the Ni site of NiSi2", "The resistivity of foreign atoms on the Si site of NiSi2", "The resistivity of W paired with a vacancy or a displaced atom in conductors for wiring"], "structures, in r²SCAN": {"crystal": {"primitive vectors, Å": [[0.0, 2.6932, 2.6932], [2.6932, 0.0, 2.6932], [2.6932, 2.6932, 0.0]], "atoms, Å": ["Ni 0 0 0", "Si 1.3466 1.3466 1.3466", "Si 4.0397 4.0397 4.0397"], "supercell, in primitive vectors": [[4, 0, 0], [0, 4, 0], [0, 0, 4]]}, "W between the sites": {"place in the crystal, Å": [2.693, 2.693, 2.693], "nearest atoms, from there": ["W 0 0 0", "Si -1.437 -1.437 -1.437", "Si 1.437 1.437 1.437", "Si 1.437 1.437 -1.437", "Si -1.437 -1.437 1.437", "Si 1.437 -1.437 1.437", "Si -1.437 1.437 -1.437", "Si -1.437 1.437 1.437", "Si 1.437 -1.437 -1.437", "Ni 0 0 -2.768", "Ni 0 -2.768 0", "Ni 2.768 0 0", "Ni -2.768 0 0", "Ni 0 2.768 0", "Ni 0 0 2.768"]}, "W on the Ni site": {"place in the crystal, Å": [0.0, 0.0, 0.0], "nearest atoms, from there": ["W 0 0 0", "Si 1.405 1.405 1.405", "Si -1.405 -1.405 1.405", "Si -1.405 1.405 -1.405", "Si -1.405 1.405 1.405", "Si 1.405 -1.405 -1.405", "Si 1.405 -1.405 1.405", "Si 1.405 1.405 -1.405", "Si -1.405 -1.405 -1.405", "Ni 2.754 2.754 0", "Ni -2.754 -2.754 0", "Ni 2.754 0 2.754", "Ni 0 -2.754 2.754", "Ni -2.754 0 -2.754", "Ni 0 2.754 -2.754", "Ni 0 2.754 2.754", "Ni -2.754 0 2.754", "Ni -2.754 2.754 0", "Ni 0 -2.754 -2.754", "Ni 2.754 0 -2.754", "Ni 2.754 -2.754 0"]}, "W on the Si site": {"place in the crystal, Å": [1.347, 1.347, 1.347], "nearest atoms, from there": ["W 0 0 0", "Ni -1.424 -1.424 -1.424", "Ni 1.424 1.424 -1.424", "Ni 1.424 -1.424 1.424", "Ni -1.424 1.424 1.424", "Si 0 0 2.651", "Si 0 2.651 0", "Si -2.651 0 0", "Si 2.651 0 0", "Si 0 -2.651 0", "Si 0 0 -2.651", "Si 2.719 2.719 -0.005", "Si -2.719 -2.719 -0.005", "Si 2.719 -0.005 2.719", "Si 0.005 -2.719 2.719", "Si -2.719 -0.005 -2.719", "Si 0.005 2.719 -2.719", "Si -0.005 2.719 2.719", "Si -2.719 0.005 2.719", "Si -2.719 2.719 0.005", "Si -0.005 -2.719 -2.719", "Si 2.719 0.005 -2.719", "Si 2.719 -2.719 0.005"]}, "W in a hole 2.4 Å from a vacancy on the Si site": {"place of the site that lost its atom, Å": [1.347, 1.347, 1.347], "nearest atoms, from there": ["Ni 1.394 1.394 -1.394", "W -1.394 -1.394 1.394", "Ni -1.403 -1.403 -1.441", "Ni 1.441 -1.403 1.403", "Ni -1.403 1.441 1.403", "Si 0.002 2.603 -0.002", "Si 2.603 0.002 -0.002", "Si 0.002 0.002 -2.603", "Si 0.111 0.111 2.648", "Si -2.648 0.111 -0.111", "Si 0.111 -2.648 -0.111", "Si 2.676 2.676 -0.001", "Si 0.001 2.676 -2.676", "Si 2.676 0.001 -2.676", "Si 2.704 0.002 2.686", "Si -2.686 0.002 -2.704", "Si 0.002 2.704 2.686", "Si -2.686 2.704 -0.002", "Si 0.002 -2.686 -2.704", "Si 2.704 -2.686 -0.002", "Si -2.777 -2.777 -0.105", "Si 0.105 -2.777 2.777", "Si -2.777 0.105 2.777", "Ni -1.331 -4.127 1.331", "Ni -4.127 -1.331 1.331", "Ni -1.331 -1.331 4.127", "Si -2.779 -2.779 2.779"]}}, "run_times": ["r²SCAN relaxation of the perfect crystal in our DFT code (3 atoms): 9 s on 8 vCPUs (AMD EPYC).", "r²SCAN relaxations from several starts, without symmetry, in our DFT code, 4 runs (81 to 82 atoms): 315 to 649 s each on 16 vCPUs (AMD EPYC, Intel Xeon).", "r²SCAN search for lower electronic states in our DFT code, 4 runs (81 to 82 atoms): 305 to 1,051 s each on 16 vCPUs (Intel Xeon, Intel Xeon 6975P-C).", "PBEsol stresses of the perfect crystal, for its volume, in our DFT code (3 atoms): 7 s on 8 vCPUs (AMD EPYC).", "PBEsol search for lower electronic states in our DFT code, 4 runs (81 to 82 atoms): 164 to 212 s each on 16 vCPUs (AMD EPYC, Intel Xeon).", "RPBE stresses of the perfect crystal, for its volume, in our DFT code (3 atoms): 7 s on 8 vCPUs (AMD EPYC).", "RPBE search for lower electronic states in our DFT code, 4 runs (81 to 82 atoms): 175 to 280 s each on 16 vCPUs (AMD EPYC, AMD EPYC 9755, Intel Xeon, Intel Xeon 6975P-C).", "r²SCAN relaxation in our DFT code, 4 runs (192 to 193 atoms): 101 to 447 s each on 16 vCPUs (Intel Xeon, Intel Xeon 6975P-C).", "r²SCAN residual resistivity in our DFT code, 11 runs (81 to 193 atoms): 58 to 565 s each on 16 vCPUs (AMD EPYC, AMD EPYC 9755, Intel Xeon, Intel Xeon 6975P-C).", "PBEsol residual resistivity in our DFT code, 4 runs (192 to 193 atoms): 132 to 623 s each on 16 vCPUs (AMD EPYC, AMD EPYC 9R45, Intel Xeon).", "RPBE residual resistivity in our DFT code, 4 runs (192 to 193 atoms): 126 to 454 s each on 16 vCPUs (AMD EPYC, AMD EPYC 9755, Intel Xeon 6975P-C).", "LAK stresses of the perfect crystal, for its volume, in our DFT code (3 atoms): 10 s on 8 vCPUs (AMD EPYC).", "LAK residual resistivity in our DFT code, 4 runs (192 to 193 atoms): 294 to 1,318 s each on 16 vCPUs (AMD EPYC, AMD EPYC 9755, Intel Xeon 6975P-C, Intel Xeon Platinum 8488C).", "r²SCAN+SOC residual resistivity in our DFT code, 4 runs (81 to 82 atoms): 399 to 768 s each on 16 vCPUs (AMD EPYC, AMD EPYC 9755, Intel Xeon, Intel Xeon 6975P-C).", "r²SCAN single point on the perfect supercell in our DFT code, 2 runs (81 to 192 atoms): 11 to 20 s each on 16 vCPUs (AMD EPYC).", "PBEsol single point on the perfect supercell in our DFT code (192 atoms): 15 s on 16 vCPUs (AMD EPYC).", "RPBE single point on the perfect supercell in our DFT code (192 atoms): 16 s on 16 vCPUs (AMD EPYC).", "r²SCAN stresses of the perfect crystal, for its volume, in our DFT code (3 atoms): 10 s on 8 vCPUs (AMD EPYC)."]}